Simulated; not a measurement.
{"property": "migration barrier of a dopant or an impurity", "host": "NiSi2", "host_structure": "fluorite-type", "guest": "Pt", "defect": "Pt on a site of Ni, paired with a vacancy of Ni", "definition": "The highest point of the lowest path that was found on which the guest can travel without end in at least one direction, counted from the defect's lowest form (a form is a relaxed local minimum). As for diffusion in equilibrium, the path needn't pass through that form, though a guest that starts there has to get out of it first. Only paths on which the vacancy stays within 5.3 Å of the guest's site count, so the path has any way that the vacancy needs round the guest as well as their exchange. At most one host atom may be on a site of another element, and it has to stay near the guest. It leaves out the energy to form the vacancy.", "method": "Plane-wave PAW DFT in our DFT code, on the host's r²SCAN lattice, with the supercell fixed and all atoms free. Forms were relaxed from many starts and joined by climbing-image elastic bands, in r²SCAN at 420 eV, in 96 sites with 2×2×2 k-points. In all it took 67 relaxations and 80 bands in r²SCAN. r²SCAN's barrier is from single points on the deciding structures, at 520 eV with 4×4×4 k-points. It has no spin polarisation. There is no zero-point, thermal, spin–orbit or added dispersion term.", "known_errors": "r²SCAN missed 10 measured activation energies of solutes in Cu and Al by 0.23 eV on average (at worst 0.56 too low). No other host was checked. The search can miss a lower form or path. A second one, with other random starts and twice the effort, moved 3 of 97 barriers by over 0.1 eV. VASP, on the same structures, came within 0.02 eV of 18 r²SCAN barriers of closed-shell defects in hosts with a gap, on average, and 0.11 at worst.", "doubts": ["Some of these results are doubtful; see the notes after them."], "migration_barrier_eV": {"r2SCAN": 3.92}, "r2SCAN_barrier_is_for_travel": "in all three dimensions", "highest_hop_in_which_the_guest_moves": {"top_over_the_lowest_form_eV": {"r2SCAN": 3.92}, "top_over_its_own_lower_end_in_r2SCAN_as_relaxed_eV": 3.83}, "directions": {"about": "These are r²SCAN's as relaxed, and those by extent count from form A. Directions and planes are in the conventional cell, and stand for their equivalents, which together may span more dimensions than one path does. All but the lowest had a lighter search, and so are upper bounds.", "r2SCAN_barriers_by_extent_of_travel_eV": {"in all three dimensions": 3.83}}, "path": {"about": "Structures and energies here are r²SCAN's as relaxed, before the final single points, and energies count from form A. A letter stands for all of a form's copies by symmetry, and a hop may be taken either way. Up to five of the lowest forms are listed, with those on the path. Other atoms than those named may lie well off their sites.", "forms": {"A": {"r2SCAN_energy_eV": 0.0, "is": "Pt on a site of Ni, with a site of Ni empty 3.8 Å from its own. Nearest to the guest are 8 Si at 2.46 to 2.48 Å."}, "B": {"r2SCAN_energy_eV": 0.13, "is": "Pt on a site of Ni, with a site of Si empty 2.3 Å from its own, and a host atom on another element's site. Nearest to the guest are 7 Si at 2.39 to 2.43 Å."}, "C": {"r2SCAN_energy_eV": 0.29, "is": "Pt on a site of Ni, with a site of Si empty 4.5 Å from its own, and a host atom on another element's site. Nearest to the guest are 8 Si at 2.44 to 2.48 Å."}, "D": {"r2SCAN_energy_eV": 0.59, "is": "Pt on a site of Si, with a site of Ni empty 2.3 Å from its own, and a host atom on another element's site. Nearest to the guest are 4 Si at 2.41 to 2.49 Å, 2 Ni at 2.61 Å and 3 Si at 2.75 to 2.76 Å."}, "E": {"r2SCAN_energy_eV": 2.82, "is": "Pt on a site of Ni, with a site of Ni empty 3.8 Å from its own. Nearest to the guest are 8 Si at 2.45 to 2.52 Å and 1 Ni at 2.69 Å."}, "F": {"r2SCAN_energy_eV": 2.82, "is": "Pt on a site of Ni, with a site of Ni empty 3.8 Å from its own. Nearest to the guest are 8 Si at 2.46 to 2.53 Å and 1 Ni at 2.66 Å."}, "G": {"r2SCAN_energy_eV": 3.8, "is": "Pt between the sites, which leaves two sites empty, 3.8 Å apart. Nearest to the guest are 2 Si at 2.25 Å, 4 Si at 2.50 Å and 2 Ni at 2.69 Å."}}, "hops": [{"hop": 1, "between": ["A", "G"], "largest_moves": "Pt by 2.2 Å", "r2SCAN_energies_along_it_eV": [0.0, 0.29, 1.91, 3.63, 3.72, 3.74, 3.83, 3.8], "is_the_highest": true}, {"hop": 2, "between": ["A", "F"], "largest_moves": "Ni by 2.3 Å", "r2SCAN_energies_along_it_eV": [0.0, 0.23, 1.25, 2.7, 3.3, 3.02, 2.82]}, {"hop": 3, "between": ["F", "F"], "largest_moves": "Ni by 0.6 Å", "r2SCAN_energies_along_it_eV": [2.82, 2.83, 2.82, 2.83, 2.82]}], "a_sequence_of_hops_that_repeats": [1, 1, 2, 3, 2], "at_the_highest_saddle": "Nearest to the guest are 6 Si at 2.27 to 2.60 Å and 2 Ni at 2.68 Å."}, "r2SCAN_as_relaxed_by_sites_in_the_supercell_eV": {"96": 3.83}, "structures": {"about": "The cells are the host's r²SCAN ones. The atoms are those within 4.5 Å of the guest, in Å from it, as r²SCAN relaxed them. The saddle needn't lie beside the lowest form.", "space_group": "Fm-3m (225)", "conventional_cell_ang": [[5.386, 0.0, 0.0], [0.0, 5.386, 0.0], [0.0, 0.0, 5.386]], "supercell_ang": [[0.0, 0.0, 10.772], [10.772, 0.0, 0.0], [0.0, 10.772, 0.0]], "lowest_form": ["Pt 0.00 0.00 0.00", "Si 1.37 -1.47 -1.41", "Si -1.47 1.37 -1.41", "Si -1.47 1.37 1.41", "Si 1.37 -1.47 1.41", "Si 1.43 1.44 -1.39", "Si 1.44 1.44 1.39", "Si -1.45 -1.45 -1.40", "Si -1.45 -1.45 1.40", "Ni 2.66 -0.07 -2.73", "Ni -0.07 2.66 2.73", "Ni 2.66 -0.07 2.73", "Ni -0.07 2.66 -2.73", "Ni -2.78 2.66 0.00", "Ni 2.66 -2.78 0.00", "Ni -0.06 -2.77 -2.71", "Ni -2.77 -0.06 -2.71", "Ni -0.06 -2.77 2.71", "Ni -2.77 -0.06 2.71", "Ni -2.76 -2.76 0.00", "Si 3.91 1.35 1.28", "Si 1.35 3.91 -1.29", "Si 1.35 3.91 1.29", "Si 3.91 1.35 -1.28", "Si 1.29 1.29 -4.04", "Si 1.29 1.29 4.04", "Si -1.41 3.98 -1.35", "Si -1.41 3.98 1.35", "Si 3.98 -1.40 1.35", "Si 3.98 -1.41 -1.35", "Si 1.29 -1.41 -4.04", "Si 1.29 -1.41 4.05", "Si -1.41 1.29 4.05", "Si -1.41 1.29 -4.05"], "highest_saddle": ["Pt 0.00 0.00 0.00", "Si 1.32 -0.98 -1.56", "Si 1.32 -0.98 1.56", "Si -1.82 -0.82 1.38", "Si -1.82 -0.82 -1.38", "Si 0.99 2.06 1.23", "Si 0.99 2.06 -1.24", "Ni -0.29 0.58 2.60", "Ni -0.29 0.58 -2.60", "Si -1.69 2.03 1.32", "Si -1.69 2.03 -1.32", "Ni -3.07 0.62 0.00", "Ni -0.40 3.49 0.00", "Si 0.99 -3.41 1.35", "Si 0.99 -3.41 -1.35", "Si -1.57 -3.38 1.29", "Si -1.57 -3.38 -1.29", "Si 3.68 -0.73 1.38", "Si 3.68 -0.73 -1.38", "Si 1.06 -0.79 4.03", "Si 1.06 -0.79 -4.03", "Si 3.68 1.84 1.26", "Si 3.68 1.84 -1.26", "Si -1.65 -0.77 3.99", "Si -1.65 -0.77 -3.99", "Ni 2.50 -2.29 2.90", "Ni 2.50 -2.29 -2.90"]}, "notes_on_the_results": {"doubts": ["In r²SCAN the search met a form with two or more host atoms on other elements' sites, 3.0 eV under the path's top. It doesn't follow such forms, and a path through them could be lower.", "The r²SCAN search in 96 sites also met a path whose top is at only about 2.9 eV. It isn't counted, since it has a dip that relaxes to a form in which the empty site is further from the guest, or the host further rearranged. The real barrier could be that low."]}, "warnings_in_any_run_including_those_set_aside": {"cutoff_below_recommended": "The cutoff of 420 eV is below the recommended 500 eV.", "neb_end_point": "The first end point is at least 0.203 eV higher than another geometry on the same side of the energy maximum, so the barrier from this end point is underestimated."}, "run_times": ["a stretch of the search, which is many r²SCAN relaxations and elastic bands, in our DFT code, 6 runs (95 atoms): 2,049 to 6,591 s each on 16 vCPUs (AMD EPYC).", "r²SCAN single point, at the higher cutoff and on the finer mesh, in our DFT code, 6 runs (95 atoms): 204 to 247 s each on 16 vCPUs (AMD EPYC)."]}